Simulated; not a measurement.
{"formula": "C4H12BrN", "space_group": "P4/nmm", "property": "relaxed structure and formation energy", "method": {"name": "r²SCAN+rVV10", "program": "dft", "known_error": "On molecular and organic crystals with hydrogen in our tests, none with a Hubbard U, it put 14 formation energies 0.1 eV per atom below their measured enthalpies, and made volumes 5% too small, on average. Its competing phases and elements may have used any of our builds. Put on one zero, their energies agreed within 0.13 meV per atom in nine of ten, but about one magnetic run in fifty ended in another state."}, "notes": ["The hull is built from a list of measured and predicted phases of these elements, in the same method. Most of those were relaxed by a learned potential and then loosely by DFT, which in a few left the potential's cell as it was.", "The formation energy leaves out zero-point energy, which matters with so much hydrogen.", "The cohesive energy is relative to free atoms, and not to free molecules.", "An organic compound can lie far above the hull and still keep, since its bonds change only over high barriers.", "The groups are judged by their atoms' distances, and leave out bonds to metals.", "A label such as H1 counts that element's sites, in the structure's order.", "The formation energy is relative to graphite, H₂ molecules, N₂ molecules and solid Br₂.", "Our list of phases has no other structure of this formula, so none was compared.", "In a crystal of molecules, the gap in r²SCAN+rVV10 was typically 35 to 45% narrower than by G₀W₀ in our tests."], "structure": {"origin_choice": 2, "cell": {"a": 7.547, "c": 5.385}, "sites": [["C", "8i", 0.25, 0.5892, 0.1614], ["H", "8i", 0.25, 0.0274, 0.0423], ["H", "16k", 0.0929, 0.6313, 0.7238], ["N", "2a", 0.75, 0.25, 0], ["Br", "2c", 0.25, 0.25, 0.6215]], "relaxed_in": "r²SCAN+rVV10", "before_relaxation": {"source": "a measured one from the Crystallography Open Database", "space_group": "P4/nmm", "origin_choice": 2, "cell": {"a": 7.659, "c": 5.457}, "sites": [["C", "8i", 0.25, 0.5912, 0.1605], ["H", "8i", 0.25, 0.008, 0.06], ["H", "16k", 0.094, 0.641, 0.737], ["N", "2a", 0.75, 0.25, 0], ["Br", "2c", 0.25, 0.25, 0.6238]]}}, "values": {"formation_energy_eV_per_atom": -0.239, "energy_above_hull_meV_per_atom": 104, "cohesive_energy_eV_per_atom": 3.86, "band_gap_eV": 5.35, "gap_is_direct": false, "least_direct_gap_eV": 5.38, "density_g_per_cm3": 1.67, "volume_Å3_per_atom": 8.52, "magnetic_order": "none", "covalent_groups_of_non_metals_per_formula_unit": {"C4H12N": 1}, "dimensions_of_bonding": 0, "is_polar": false, "nearest_neighbours_Å": {"C–H": 1.09, "C–N": 1.49, "H–Br": 2.82}, "neighbours": {"C": "3 H at 1.09 Å and 1 N at 1.49 Å", "H1": "1 C at 1.09 Å", "H2": "1 C at 1.09 Å", "N": "4 C at 1.49 Å", "Br": "4 H at 2.82 Å"}, "lowest_mixture_of_other_formulas": [{"formula": "CH4", "space_group": "I-43m", "share_of_atoms": 0.556, "formation_energy_eV_per_atom": -0.258, "structure_is_from": "the Materials Project"}, {"formula": "NH4Br", "space_group": "P-43m", "share_of_atoms": 0.333, "formation_energy_eV_per_atom": -0.6, "structure_is_from": "the Materials Project"}, {"formula": "C", "share_of_atoms": 0.111}], "energy_above_that_mixture_meV_per_atom": 104}, "measured": ["Measured at 150 K: a = 7.659 Å and c = 5.457 Å (Personal communication to COD, 2019; COD 3500086). The relaxed volume is 4.2% smaller. In the measured cell, the relaxed fractional coordinates put every atom but H within 0.02 Å of its measured place, and every H within 0.18 Å. A measured place of H is often rough, above all where it was found with X-rays, which hardly see H and put it too near the atom that it is bonded to.", "Measured: volume 8.89 Å³/atom (150 K, diffraction)."], "notes_on_the_results": {"notes": ["DFT reaches this structure both by itself and after a learned potential has taken the relaxation's first steps. No distortion of lower symmetry was looked for, except any that an order of spins or orbitals brings, so the crystal may be unstable against one.", "The strongest bonds, judged by their lengths, form separate C₄H₁₂N groups and single Br atoms, and the shortest contact between those is H–H at 2.38 Å. That joins two of one kind of part, and not parts of different kinds. Between atoms other than H it is C–Br at 3.56 Å.", "The relaxed crystal is itself among the listed phases, and the Materials Project or the COD lists a sample in its space group.", "No moments survive from a start with parallel spins.", "The band gap is indirect, from A to Γ. The least direct gap lies at Γ."]}, "run_times": {"relaxation_and_ground_state": ["The learned potential PET-MAD, first guess at the structure, which DFT may not use (36 atoms): 12 s on 4 vCPUs (Intel Xeon).", "r²SCAN+rVV10 single point, 2 runs (36 atoms, spin-polarised): 3 s (36 k-points) and 6 s (45 k-points) on 16 vCPUs.", "r²SCAN+rVV10 relaxation, 4 runs (36 atoms): from 5 s (24 k-points, 7 steps) to 11 s (175 k-points, 2 steps) on 16 vCPUs, summing to 34 s.", "r²SCAN+rVV10 single point with band energies, 2 runs (36 atoms, 45 k-points): 3 s (bands at 39 k-points) and 3 s (bands at 12 k-points) on 16 vCPUs (AMD EPYC).", "Together these used 14 vCPU-minutes."]}}